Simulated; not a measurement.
{"property": "capture of carriers at a defect's level", "host": "zinc-blende ZnSe", "formula": "ZnSe", "space_group": "F-43m", "defect": "Fe on a site of Zn", "symbol": "Fe_Zn", "level": "(+1/0)", "series": ["Capture at the levels of Fe_Zn in zinc-blende ZnSe", "Capture at the (+1/0) level of Fe_Zn in zinc-blende ZnSe, alone and with a neighbouring defect", "Capture at the (+1/0) level of defects on a site of Zn in zinc-blende ZnSe", "Capture at the (+1/0) level of Fe on a cation's site, in several hosts"], "method": "Every value is calculated by DFT, and not measured, in our plane-wave PAW DFT code. Each is under its method's name: the screened hybrid HSE06; DD-r²SCAN, which is r²SCAN with a share of 1/ε∞ = 0.156 of unscreened exact exchange; the middle-range hybrid HISS; or plain r²SCAN, whose gap is too narrow. The cell has 216 sites, on r²SCAN's lattice, with one mean-value k-point and smooth cutoffs centred on 390 eV (HSE06 and HISS) and 510 eV (DD-r²SCAN and r²SCAN). The defect's runs and the band edges take large frozen cores for Se. Each charge's start came from a search of many sites, shapes and spins in r²SCAN and HSE06. HSE06 relaxed those starts. To find two states that a downhill path joins, one charge's structure is then given the other charge and relaxed. Each method relaxed both states at those spins, and followed each along the line through the minima, with closed shells kept unpolarised. Lower electronic states were searched for at both minima's structures, and not at the other points. The points take a looser SCF tolerance than the default, which moved a test's energy by under 0.2 meV. Where the carrier leaves its orbital on the defect, the difference of the two curves is extended as a straight line. Levels have Kumagai and Oba's correction (Phys. Rev. B 89, 195205), and count from that method's own band edges. The ions beyond the cell are added, as a second vibration that a point charge displaces, to the relaxation energies, Huang–Rhys factors, light, barriers and cross-sections. Cross-sections follow Alkauskas, Yan and Van de Walle (Phys. Rev. B 90, 075202), on each method's anharmonic curves. All take HSE06's electron–phonon coupling with the bands within 26 meV of the edge, uncorrected for the cell's charge, and a point charge's Sommerfeld factor at HSE06's harmonic mean mass. That analysis is by our own code. There is no spin–orbit coupling, dispersion term, vibrational entropy or narrowing of the gap by vibrations.", "lab_check": {"result": "This kind missed most of the marks that were set before it was compared with measurements. Only its levels passed. The figures are HSE06's, mostly for Si, Ge and GaN, and no gate oxide or silicon nitride was checked.", "levels": "Passed in HSE06 and DD-r²SCAN, and missed in the other two. 55 of 57 were found, and missed by 0.13 eV on average (10% of the gap), and by up to 0.67. DD-r²SCAN's missed by 0.13, HISS's by 0.18 and r²SCAN's by 0.28. Differences within a host missed by 0.14 eV, which is 90% of their mean size, though those over 0.2 eV had the right sign in 93% of pairs. The only three in oxides (Ga₂O₃ and ZnO) were all about 0.4 eV too shallow (34 to 71% of their depth). HSE06's gaps of GaN and AlN are 8% too narrow, and the other hybrids' 5 to 16% too wide. Oxides' gaps may be further off.", "relaxation_energies": "Missed. 20 were too large by 0.17 eV on average (53% of the measured mean), as an offset and not a factor, and the other hybrids' were larger still. In GaN about 0.07 eV of that comes from how the measured ones are defined. Changes within a host were good to 28%, and those over 0.1 eV had the right sign in 96% of pairs. Ten phonon energies were 37% too low, largely as they leave out the ions beyond the cell.", "light": "Missed. All 16 energies were too low, by 0.45 eV on average (17%; DD-r²SCAN's missed by 12% and HISS's by 11%) and by up to 1.3 in ZnO, though changes over 0.2 eV within a host all had the right sign. Ten widths in GaN were within 11% on average, but their order was unreliable.", "cross_sections": "Missed badly. 30 of 44 got a value. The 16 that release under three times their relaxation energy were off by a median factor of 10, and by up to 10⁵. The other 14 were off by a median factor of about 6,000, and by up to 10¹⁰ or more, nearly all too low, as were all 7 at attractive centres.", "barriers": "Missed. The cross-sections' own had a value for only 11, which missed by 0.02 eV on average, or as much as their size. Of the 16 classical barriers on the curves, 8 were under 0.1 eV, and the rest were 0.12 to 2.3 eV. So a high barrier or a small cross-section here doesn't show that the real capture is slow."}, "known_error": "A random sample, of 69 levels of 25 defects, was repeated in HSE06 in a cell about twice as large, at one k-point. In gaps over 2 eV the levels moved by 0.3% of the gap on average, the relaxation energies by 1.5% of their mean and the barriers by 5% of theirs. In narrower gaps those were 1.3%, 7% and 27%, the last mostly in a few cases. Cross-sections typically moved under twofold, but at worst by over 10⁵ (in Ge). By the later, fuller set of those repeats, about one in nine distances between the minima, and one in seven Huang–Rhys factors, moved by 10% or more. Searching 26 crossings in all coordinates changed their barriers by about 20% of their mean, and lowered 5 by over 0.1 eV. In a small cell, VASP's HSE06 repeated 172 sums of the two relaxation energies to 0.3% of their mean in the wider gaps, and to 0.5% in the narrower. In one more it ended in another electronic state, and was 55% higher. A barrier that rests on an extended curve is rough. Searching 47 defects again, with three times the random moves, found a state that was over 0.1 eV lower at 5 of their 154 stable charges (3%), all in oxides.", "definitions": "Q is the mass-weighted distance along the straight line from the higher charge's minimum (x = 0) to the lower's (x = 1). A charge's relaxation energy is its energy at the other's structure above its own minimum. Its phonon energy is from the cell's curvature along Q about that minimum, and its Huang–Rhys factor counts the phonons in its relaxation. A barrier on the curves is the least classical energy at which the two states meet, with the carrier at its band's edge. Tunnelling or a crossing off the line can make a real activation energy far lower, and a repulsive centre's field adds to it. Marcus's is (released − λ)²/4λ, for the mean relaxation energy λ, where the two are within twofold. A capture is inverted if it releases more than the final charge's relaxation energy. Light's energies are vertical ones, between the level and that band's edge. They're given where they lie in the gap and both charges keep the carrier on the defect, and don't show that it glows. A width is at half height, for a Gaussian. It takes one vibration along the line for all those in the cell, and so is narrower than they would give wherever soft and stiff ones both take part. A cross-section is for direct capture by many phonons alone, into one final structure, and is the coefficient over √(3kT/m), with the density-of-states mass. It leaves out capture through excited or hydrogen-like states, other vibrations, Auger capture and light, so a real one can be far larger. The carrier is taken to be in its band, though many oxides trap holes by themselves. A host's atom between the sites, with an empty site beside it, has sometimes just swung aside by about 1 Å, with its bonds whole. A small v is a vacancy.", "band_gap_eV": {"HSE06": 2.42, "DD-r²SCAN": 2.81, "HISS": 2.86, "r²SCAN": 1.88}, "level_above_valence_band_eV": {"HSE06": 0.3, "DD-r²SCAN": 0.58, "HISS": 0.09, "r²SCAN": 0.43}, "distance_between_the_minima_u½Å": {"HSE06": 1.8, "DD-r²SCAN": 1.82, "HISS": 1.94, "r²SCAN": 1.57}, "longest_move_of_an_atom_Å": {"HSE06": 0.06, "DD-r²SCAN": 0.06, "HISS": 0.07, "r²SCAN": 0.05}, "part_of_each_relaxation_energy_from_ions_beyond_the_cell_eV": 0.06, "states": [{"charge": 1, "net_spin_μB": 5, "structure_in_HSE06": "One Fe lies on a 4-fold site of Zn, with 4 Se at 2.42 Å.", "relaxation_energy_eV": {"HSE06": 0.26, "DD-r²SCAN": 0.26, "HISS": 0.29, "r²SCAN": 0.2}, "phonon_energy_meV": {"HSE06": 22, "DD-r²SCAN": 22, "HISS": 23, "r²SCAN": 21}, "Huang_Rhys_factor": {"HSE06": 11.0, "DD-r²SCAN": 11.0, "HISS": 12.0, "r²SCAN": 8.4}}, {"charge": 0, "net_spin_μB": 4, "structure_in_HSE06": "One Fe lies on a 4-fold site of Zn, with 4 Se at 2.47 Å.", "relaxation_energy_eV": {"HSE06": 0.27, "DD-r²SCAN": 0.27, "HISS": 0.31, "r²SCAN": 0.21}, "phonon_energy_meV": {"HSE06": 23, "DD-r²SCAN": 23, "HISS": 24, "r²SCAN": 23}, "Huang_Rhys_factor": {"HSE06": 11.0, "DD-r²SCAN": 11.0, "HISS": 12.0, "r²SCAN": 8.5}}], "electron_capture": {"reaction": "Fe_Zn(+1) + e⁻ → Fe_Zn(0)", "centre": "attractive", "energy_released_eV": {"HSE06": 2.12, "DD-r²SCAN": 2.23, "HISS": 2.77, "r²SCAN": 1.45}, "barrier_on_the_curves_eV": {"HSE06": "over 2.5", "DD-r²SCAN": "over 2.5", "HISS": "over 2.5"}, "Marcus's_barrier_eV": {"HSE06": "over 2.5", "DD-r²SCAN": "over 2.5", "HISS": "over 2.5", "r²SCAN": 1.93}, "emitted_light_eV": {"HSE06": 1.86, "DD-r²SCAN": 1.96, "HISS": 2.46, "r²SCAN": 1.24}, "its_width_at_0_K_eV": {"HSE06": 0.19, "DD-r²SCAN": 0.19, "HISS": 0.21, "r²SCAN": 0.17}, "absorbed_light_that_frees_the_carrier_eV": {"HSE06": 2.38, "DD-r²SCAN": 2.48, "r²SCAN": 1.64}, "doubts_on_the_cross_section": "In HSE06 the capture releases over three times its relaxation energy, where one vibration gives far too little, and other routes usually take over. The coupling along the line is very weak, as it is where symmetry forbids it, so other vibrations, or a band just past the edge, may carry the capture. An attractive centre often captures much faster through its hydrogen-like states.", "direct_multiphonon_cross_section_at_300_K_cm²": {"HSE06": "under 1e-24", "DD-r²SCAN": "under 1e-24", "HISS": "under 1e-24", "r²SCAN": "under 1e-24"}, "in_HSE06": {"coupling_eV_per_u½Å": 0.0001, "coupling_taken_at": "Fe_Zn(+1)", "Sommerfeld_factor_at_300_K": 6.3}}, "hole_capture": {"reaction": "Fe_Zn(0) + h⁺ → Fe_Zn(+1)", "centre": "neutral", "energy_released_eV": {"HSE06": 0.3, "DD-r²SCAN": 0.58, "HISS": 0.09, "r²SCAN": 0.43}, "barrier_on_the_curves_eV": {"HSE06": 0.0, "HISS": 0.04, "r²SCAN": 0.08}, "Marcus's_barrier_eV": {"HSE06": 0.0, "DD-r²SCAN": 0.1, "HISS": 0.04, "r²SCAN": 0.06}, "emitted_light_eV": {"DD-r²SCAN": 0.33, "r²SCAN": 0.23}, "its_width_at_0_K_eV": {"DD-r²SCAN": 0.18, "r²SCAN": 0.16}, "absorbed_light_that_frees_the_carrier_eV": {"HSE06": 0.56, "DD-r²SCAN": 0.85, "HISS": 0.4, "r²SCAN": 0.63}, "direct_multiphonon_cross_section_at_300_K_cm²": {"HSE06": 1.2e-15, "DD-r²SCAN": 6.4e-17, "HISS": 1.4e-16, "r²SCAN": 1.7e-16}, "its_range_among_the_hybrids_in_decades": 1.3, "in_HSE06": {"coupling_eV_per_u½Å": 0.005, "coupling_taken_at": "Fe_Zn(+1)", "Sommerfeld_factor_at_300_K": 1.0, "coefficient_at_300_K_cm³_per_s": 1.4e-08, "cross_section_cm²": {"150 K": 1.9e-15, "450 K": 8.2e-16}, "its_activation_energy_near_300_K_eV": -0.02}}, "agreement_between_methods": {"the_level_lies": {"in the gap's lower half": "HSE06, DD-r²SCAN, HISS and r²SCAN"}, "the_lower_barrier_on_the_curves_is": {"the hole's": "HSE06, DD-r²SCAN, HISS and r²SCAN"}, "the_electron's_capture_is": {"inverted": "HSE06, DD-r²SCAN, HISS and r²SCAN"}, "the_hole's_capture_is": {"inverted": "HSE06, DD-r²SCAN and r²SCAN", "not inverted": "HISS"}, "range_of_λ_among_the_hybrids_as_percent_of_its_mean": 15}, "atoms_in_HSE06": {"orbital_that_takes_the_carrier": "By Löwdin's projections at x = 0.5 and one k-point, which can make like atoms differ, it has 90% on Fe1 (mostly d), and 0% on the half of the atoms that is furthest from the defect.", "bonds_and_near_distances_that_change_most_Å_from_+1_to_0": ["Zn2–Se2 2.511 → 2.451", "Zn5–Se4 2.511 → 2.451", "Zn4–Se1 2.510 → 2.450", "Zn6–Se1 2.511 → 2.451", "Zn1–Se3 2.510 → 2.450", "Zn3–Se2 2.511 → 2.451"], "columns": "atom | place at x = 0, in Å from the defect's middle | move to x = 1, in Å | moments at x = 0 and 1, in μB | Bader charges likewise", "nearest_atoms": ["Fe1 | 0.00 0.00 0.00 | 0.00 0.00 0.00 | 3.94 3.61 | 1.20 1.03", "Se1 | -1.40 -1.39 1.40 | -0.03 -0.03 0.04 | 0.17 0.06 | -0.85 -0.90", "Se2 | 1.39 -1.40 -1.39 | 0.03 -0.03 -0.04 | 0.17 0.06 | -0.85 -0.90", "Se3 | -1.40 1.40 -1.39 | -0.03 0.03 -0.04 | 0.17 0.06 | -0.85 -0.90", "Se4 | 1.39 1.39 1.40 | 0.03 0.03 0.04 | 0.17 0.06 | -0.85 -0.90", "Zn1 | 0.03 2.85 -2.85 | -0.03 -0.01 0.01 | 0.01 0.01 | 0.85 0.85", "Zn2 | -0.03 -2.86 -2.85 | 0.03 0.01 0.01 | 0.01 0.01 | 0.85 0.85", "Zn3 | 2.85 0.03 -2.85 | -0.02 -0.03 0.01 | 0.01 0.01 | 0.85 0.85", "Zn4 | 0.03 -2.85 2.85 | -0.03 0.01 -0.01 | 0.01 0.01 | 0.85 0.85", "Zn5 | -0.03 2.85 2.86 | 0.03 -0.01 -0.01 | 0.01 0.01 | 0.85 0.85", "Zn6 | -2.86 0.03 2.86 | 0.01 -0.03 -0.01 | 0.01 0.01 | 0.85 0.85"]}, "curves_in_HSE06": {"columns": "x | Q in u½Å | the cell's energy in eV above its own minimum, of Fe_Zn(+1) | of Fe_Zn(0). Brackets mark a point that the curve leaves out, as one charge's electrons are changing their state there or before it, and a dash one that wasn't obtained.", "points": ["-3.69 | -6.66 | 2.604 | 4.289", "-2.71 | -4.89 | 1.401 | 2.712", "-1.77 | -3.20 | 0.599 | 1.533", "-0.85 | -1.54 | 0.139 | 0.695", "0.00 | 0.00 | 0.000 | 0.205", "0.25 | 0.45 | 0.012 | 0.116", "0.50 | 0.90 | 0.049 | 0.052", "0.75 | 1.35 | 0.109 | 0.013", "1.00 | 1.80 | 0.195 | 0.000", "1.82 | 3.28 | 0.649 | 0.144", "2.67 | 4.81 | 1.409 | 0.609", "3.51 | 6.33 | (1.852) | 1.410", "4.37 | 7.89 | – | 2.613"]}, "host_crystal": {"primitive_cell_Å": ["2.8333 -2.8333 0.0000", "-2.8333 0.0000 -2.8333", "2.8333 2.8333 0.0000"], "supercell_matrix": [[-3, 0, 3], [-3, 0, -3], [-3, -6, -3]], "nearest_image_Å": 17, "means_over_directions_in_r²SCAN": {"optical_permittivity": 6.41, "static_permittivity": 9.46, "mean_longitudinal_optical_phonon_meV": 31}, "masses_of_one_band_and_valley_in_HSE06": {"electron": {"density_of_states": 0.13, "harmonic_mean": 0.13}, "hole": {"density_of_states": 0.92, "harmonic_mean": 0.28}}}, "run_times": ["HSE06 relaxation and search for lower electronic states in our DFT code, 3 runs (216 atoms): 54 to 133 s each on one H100.", "HSE06 in our DFT code: both charges' relaxations, the points of both curves, and the searches for lower electronic states (216 atoms): 640 s on one H100.", "HSE06 relaxation of the perfect supercell, and band edges in the primitive cell, in our DFT code (216 atoms): 18 s on one H100.", "HSE06 electron–phonon couplings with the band edges in our DFT code (216 atoms): 191 s on one H100.", "DD-r²SCAN in our DFT code: both charges' relaxations, the points of both curves, and the searches for lower electronic states (216 atoms): 1,075 s on one H100.", "DD-r²SCAN relaxation of the perfect supercell, and band edges in the primitive cell, in our DFT code (216 atoms): 18 s on one H100.", "HISS in our DFT code: both charges' relaxations, the points of both curves, and the searches for lower electronic states (216 atoms): 701 s on one H100.", "HISS relaxation of the perfect supercell, and band edges in the primitive cell, in our DFT code (216 atoms): 29 s on one H100.", "r²SCAN in our DFT code: both charges' relaxations, the points of both curves, and the searches for lower electronic states (216 atoms): 5,573 s on 32 vCPUs (Intel Xeon 6975P-C).", "r²SCAN relaxation of the perfect supercell, and band edges in the primitive cell, in our DFT code (216 atoms): 60 s on 32 vCPUs (AMD EPYC 9755)."]}